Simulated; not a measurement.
{"fragment": "TiNBr2", "formula": "TiNBr2", "face": "TiN(100)", "about": "Part of a network of reactions for the thermal atomic layer deposition of TiN on itself. The slab was cut from the crystal at rev-vdW-DF2's lattice (a = 4.230 Å), and is 6.4 Å thick, with its lowest 50% of atoms held and N and Ti outermost. In rev-vdW-DF2 it had the lowest surface energy of 6 endings with the film's own formula, of 6 low-index faces that aren't polar, each in its smallest cell. In rev-vdW-DF2's tests of this slab with Cl, CO and an adatom, a finer k-mesh than the energies' moved an energy of adsorption by up to 0.03 eV (1.4%), a wider cell (where the site was the same) by 0.010 eV (0.5%), and more held layers by 0.12 eV (6.2%), where the percentages are of those energies' mean size. Its low work function can bring the program's warning of density in the vacuum, but 7.5 Å more vacuum moved the energies of NH₃, NH₂ and Br by under 0.001 eV (0.1% of their binding). Vibrations are taken on a rigid slab, so by the reduced mass the stretch of a bond to one of its N, other than H's, can be a quarter or more too low.", "method": "Plane-wave PAW DFT. rev-vdW-DF2 made the structures and vibrations, from starts that learned potentials proposed, and r²SCAN+rVV10, optB88-vdW and RPBE are single points on those structures. optB88-vdW is close kin to rev-vdW-DF2, so their agreement shows little, and RPBE has no dispersion, so it binds large fragments too weakly. A star marks what is adsorbed. Each fragment is alone in its cell on a clean face, where a film that grows is crowded and rough. Energies are electronic, with no zero-point energy unless they say so. The slab is Ti48N48, with its lowest 48 atoms held, in a cell of 1.07 nm² by 22.5 Å, with a dipole correction. Its k-mesh is 2×2 shifted for structures and 3×3 for energies, which are extrapolated from a Gaussian smearing of 0.2 eV. Each energy had a search for lower electronic states. rev-vdW-DF2's also tested for a magnet, and the other methods have spin only where it found one. Free molecules and solids were relaxed in rev-vdW-DF2 too, in cells and meshes of their own, and each method has one cutoff for them and the slab. Atoms count as bonded within 1.22 times the sum of their covalent radii plus 0.1 Å, and hollows of different stacking aren't told apart. Wavenumbers are with the slab held still, so by the reduced mass the stretch of a bond to one of its atoms is too low, by up to about half where that atom is much the lighter.", "search": "The learned potential PET-MAD relaxed 112 starts, which were made by docking it at random sites. It then tried 64 changes to the lowest. Another learned potential relaxed 144 more starts. DFT relaxed 2 of the proposed structures.", "known_errors": ["Against 9 binding energies of H, O and small molecules on Ru, Rh and Ir, derived from measurements, the mean absolute error was 0.33 eV (29% of the mean size) in rev-vdW-DF2, 0.49 (43%) in r²SCAN+rVV10, 0.33 (29%) in optB88-vdW and 0.29 (25%) in RPBE. In rev-vdW-DF2, all of them were too strong. RPBE's error is mostly that of NH₃ and two alkanes, which it binds too weakly or not at all. In rev-vdW-DF2, 7 differences between them of over 0.2 eV (0.61 on average) were 25% off, and 100% had the right sign. So rev-vdW-DF2 missed our pass mark (0.2 eV and 25%, with differences under 50% off and 85% right in sign). Trends between faces are barely tested. No measured case had a halogen, a precursor or a large ligand, or was on Mo or a compound.", "In all 26 whole reactions that were checked against tabulated enthalpies (of metal halides, carbonyls and RuO₄), all four methods put the way from the gaseous precursor to the film too far uphill, by a mean 1.6 to 1.9 eV a molecule (47% to 57% of the mean size). Their spread doesn't show this error, and how it's shared among the steps is unknown.", "A random 75 early fragments were searched again, about three times as hard and from another seed. In rev-vdW-DF2 that found a state over 0.1 eV lower (3% of a mean formation energy) in 6 of them, by at most 0.8 eV. The larger ones among them had had about 50 to 65 starts on PET-MAD, where later ones have 112."], "formation_energy_eV": {"reaction": "Ti(solid) + 2 HBr(g) + NH3(g) → TiNBr2* + 2.5 H2(g)", "rev-vdW-DF2": -4.7, "r²SCAN+rVV10": -5.21, "optB88-vdW": -5.1, "RPBE": -3.52, "range": "1.69 eV, 36% of their mean size (0.51 eV without RPBE)", "signs": "agree"}, "in_rev-vdW-DF2": {"bonded": "Ti to 1 N and 4 Ti; Br to 1 Ti (×2); N to 1 Ti", "bonds_to_the_slab_Å": {"Ti1–N(s)": [2.0], "Ti1–Ti(s)": [2.75, 3.1, 3.1, 3.35], "Br2–Ti(s)": [2.81], "Br3–Ti(s)": [2.81], "N4–Ti(s)": [1.89]}, "own_bonds_Å": {"Ti1–Br2": 2.5, "Ti1–Br3": 2.5, "Ti1–N4": 1.72}, "bader_charge_e": -0.75, "bader_charges_e": {"Ti1": 1.66, "Br2": -0.64, "Br3": -0.64, "N4": -1.13}, "work_function_eV": {"clean": 3.17, "with_it": 4.25}, "d_band_centre_of_the_bonded_atoms_when_clean_eV": 0.79, "largest_move_of_a_slab_atom_Å": 0.31, "wavenumbers_cm-1": "44 53 73 91 99 151 200 246 319 337 573 842", "structure_Å": "Ti1 0.00 0.00 2.11; Br2 2.18 1.05 2.74; Br3 -2.41 0.14 2.73; N4 0.34 -1.68 2.02; Ti(s) -2.21 -0.13 -0.06; Ti(s) 0.38 -1.89 0.14; Ti(s) -0.48 2.44 -0.15; Ti(s) 2.10 0.73 -0.06; N(s) -0.06 0.30 0.13"}, "run_times": ["a search for a fragment's poses with the learned potential PET-MAD (100 atoms): 317 s on 16 vCPUs (Intel Xeon).", "relaxations with a learned potential, and not DFT (100 atoms): 14 s on one shared H100.", "rev-vdW-DF2 relaxation of a slab, 3 runs (96 to 100 atoms): 72 to 344 s each on 16 vCPUs (AMD EPYC, Intel Xeon).", "rev-vdW-DF2 single point on a slab, with a search for lower electronic states, 3 runs (96 to 100 atoms): 50 to 437 s each on 16 vCPUs (AMD EPYC, Intel Xeon).", "r²SCAN+rVV10 single point on a slab, with a search for lower electronic states, 2 runs (96 to 100 atoms): 131 to 595 s each on 16 vCPUs (AMD EPYC, Intel Xeon).", "optB88-vdW single point on a slab, with a search for lower electronic states, 2 runs (96 to 100 atoms): 57 to 105 s each on 16 vCPUs (Intel Xeon).", "RPBE single point on a slab, with a search for lower electronic states, 2 runs (96 to 100 atoms): 47 to 62 s each on 16 vCPUs (Intel Xeon).", "rev-vdW-DF2 force constants of an adsorbate by finite differences in the DFT code (100 atoms): 331 s on 16 vCPUs (Intel Xeon)."]}